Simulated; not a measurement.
{"formula": "CsYSe4", "space_group": "P4/nbm", "property": "spin–orbit splittings at the band edges", "method": {"name": "r²SCAN with spin–orbit coupling", "program": "dft", "known_error": "In our tests on 11 semiconductors with no atom heavier than tellurium, r²SCAN's split-off energies were typically 5% under the measured ones (in Carrier and Wei, arXiv:cond-mat/0403409), while its gaps are usually too narrow, and its spin splittings have had only one test against measurement (Sakano et al., arXiv:1205.3005)."}, "notes": ["The bands, and so the gap, were made self-consistent with spin–orbit coupling, with no atom moved.", "The crystal has an inversion, which with time reversal keeps every level twofold, so no band's spins are split.", "Coordinates of k are in the reciprocal axes of the conventional cell."], "caution": "The crystal's structure or ground state is in some doubt; see the notes after the results.", "structure": {"origin_choice": 2, "cell": {"a": 6.27, "c": 8.908}, "sites": [["Cs", "2a", 0.25, 0.25, 0], ["Y", "2b", 0.25, 0.25, 0.5], ["Se", "8m", 0.1146, 0.8854, 0.309]], "relaxed_in": "r²SCAN+rVV10", "starting_structure": "a calculated one, made by putting other elements into a structure from the Materials Project or the Crystallography Open Database and relaxing it with the learned potential PET-OMat"}, "values": {"r²SCAN_gap_without_the_coupling_eV": 0.79, "r²SCAN_gap_with_the_coupling_eV": 0.78, "valence_top_at": "Γ", "conduction_bottom_at": "near k = (0.27, 0.27, 0)", "valence_spin_splitting_meV": 0, "valence_spin_splitting_coefficient_α_eV_Å": 0, "conduction_spin_splitting_meV": 0, "conduction_spin_splitting_coefficient_α_eV_Å": 0}, "ground_state": {"method": "r²SCAN+rVV10", "program": "dft", "energy_above_hull_meV_per_atom": 0, "magnetic_order": "none"}, "notes_on_the_results": {"notes": ["Without the coupling, neither edge is a threefold level that lies clear of the other bands, so no split-off energy is given.", "The remaining notes are on the crystal's structure and ground state.", "At its size, the gap in r²SCAN+rVV10 is typically 20 to 40% too narrow, by our tests, and can be under half the real one."]}, "run_times": {"this_property": ["r²SCAN single point, 2 runs (12 atoms): 6 s (36 k-points) and 8 s (108 k-points) on 4 vCPUs (AMD EPYC).", "r²SCAN single point with band energies (12 atoms, 64 k-points, bands at 62 k-points): 7 s on 16 vCPUs (AMD EPYC).", "r²SCAN single point with band energies, 2 runs (12 atoms, 64 k-points): 10 s (bands at 14 k-points) and 10 s (bands at 11 k-points) on 4 vCPUs (AMD EPYC).", "r²SCAN+SOC single point with band energies (12 atoms, 75 k-points, with a search for the band edges over many further k-points): 12 s on 16 vCPUs (Intel Xeon).", "Together these used 7.3 vCPU-minutes."]}}